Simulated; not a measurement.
{"fragment": "CH3CHCH", "formula": "C3H5", "face": "Mo(321)", "about": "Part of a network of reactions for the thermal atomic layer deposition of Mo on itself. The slab was cut from the crystal at rev-vdW-DF2's lattice (a = 3.149 Å), and is 8.2 Å thick, with its lowest 45% of atoms held. It has narrow (110) terraces, between close-packed steps. In rev-vdW-DF2's tests of this slab with Cl, CO and an adatom, a finer k-mesh than the energies' moved an energy of adsorption by up to 0.02 eV (0.9%), a wider cell (where the site was the same) by 0.010 eV (0.5%), and more held layers by 0.007 eV (0.4%), where the percentages are of those energies' mean size.", "method": "Plane-wave PAW DFT. rev-vdW-DF2 made the structures and vibrations, from starts that learned potentials proposed, and r²SCAN+rVV10, optB88-vdW and RPBE are single points on those structures. optB88-vdW is close kin to rev-vdW-DF2, so their agreement shows little, and RPBE has no dispersion, so it binds large fragments too weakly. A star marks what is adsorbed. Each fragment is alone in its cell on a clean face, where a film that grows is crowded and rough. Energies are electronic, with no zero-point energy unless they say so. The slab is Mo66, with its lowest 30 atoms held, in a cell of 1.11 nm² by 25 Å, with a dipole correction. Its k-mesh is 2×2 shifted for structures and 3×3 for energies, which are extrapolated from a Gaussian smearing of 0.2 eV. Each energy had a search for lower electronic states. rev-vdW-DF2's also tested for a magnet, and the other methods have spin only where it found one. Free molecules and solids were relaxed in rev-vdW-DF2 too, in cells and meshes of their own, and each method has one cutoff for them and the slab. Atoms count as bonded within 1.22 times the sum of their covalent radii plus 0.1 Å, and hollows of different stacking aren't told apart. Wavenumbers are with the slab held still, so by the reduced mass the stretch of a bond to one of its atoms is too low, by up to about half where that atom is much the lighter.", "search": "The learned potential PET-MAD relaxed 112 starts, which were made by docking it at random sites. It then tried 64 changes to the lowest. Another learned potential relaxed 144 more starts. DFT relaxed 5 of the proposed structures.", "known_errors": ["Against 9 binding energies of H, O and small molecules on Ru, Rh and Ir, derived from measurements, the mean absolute error was 0.33 eV (29% of the mean size) in rev-vdW-DF2, 0.49 (43%) in r²SCAN+rVV10, 0.33 (29%) in optB88-vdW and 0.29 (25%) in RPBE. In rev-vdW-DF2, all of them were too strong. RPBE's error is mostly that of NH₃ and two alkanes, which it binds too weakly or not at all. In rev-vdW-DF2, 7 differences between them of over 0.2 eV (0.61 on average) were 25% off, and 100% had the right sign. So rev-vdW-DF2 missed our pass mark (0.2 eV and 25%, with differences under 50% off and 85% right in sign). Trends between faces are barely tested. No measured case had a halogen, a precursor or a large ligand, or was on Mo or a compound.", "A random 75 early fragments were searched again, about three times as hard and from another seed. In rev-vdW-DF2 that found a state over 0.1 eV lower (3% of a mean formation energy) in 6 of them, by at most 0.8 eV. The larger ones among them had had about 50 to 65 starts on PET-MAD, where later ones have 112."], "first_starts_that_became_something_else_on_PET-MAD": {"CH3CCH* + H*": 1}, "formation_energy_eV": {"reaction": "3 CH4(g) → CH3CHCH* + 3.5 H2(g)", "rev-vdW-DF2": 1.35, "r²SCAN+rVV10": 1.44, "optB88-vdW": 1.52, "RPBE": 2.72, "range": "1.37 eV, 78% of their mean size (0.17 eV without RPBE)", "signs": "agree"}, "in_rev-vdW-DF2": {"bonded": "C to 3 Mo (×2); H to 1 Mo (×3); C to 1 Mo", "bonds_to_the_slab_Å": {"C1–Mo(s)": [2.15, 2.22, 2.27], "H2–Mo(s)": [2.02], "C3–Mo(s)": [2.39, 2.47, 2.48], "H4–Mo(s)": [2.1], "C5–Mo(s)": [2.5], "H6–Mo(s)": [2.03]}, "own_bonds_Å": {"C1–H2": 1.16, "C1–C3": 1.5, "C3–H4": 1.14, "C3–C5": 1.53, "C5–H6": 1.16, "C5–H7": 1.1, "C5–H8": 1.1}, "bader_charge_e": -1.1, "bader_charges_e": {"C1": -0.68, "H2": -0.04, "C3": -0.32, "H4": -0.03, "C5": -0.06, "H6": -0.06, "H7": 0.05, "H8": 0.04}, "work_function_eV": {"clean": 4.45, "with_it": 4.07}, "d_band_centre_of_the_bonded_atoms_when_clean_eV": -0.19, "largest_move_of_a_slab_atom_Å": 0.11, "wavenumbers_cm-1": "139 195 243 280 317 381 441 567 618 847 952 1016 1031 1099 1180 1262 1307 1380 1549 2252 2337 2468 2932 3025", "poses_and_their_eV_above_it_on_the_structures_mesh": [["C to 3 Mo (×2); H to 1 Mo (×3); C to 1 Mo", 0.0], ["C to 3 Mo; C to 2 Mo; H to 1 Mo", 0.21], ["C to 4 Mo; H to 1 Mo (×2); C to 2 Mo", 0.22], ["C to 4 Mo; H to 1 Mo (×2); C to 3 Mo", 0.34]], "structure_Å": "C1 0.00 0.00 0.47; H2 -0.19 0.97 1.07; C3 -0.94 -1.03 1.03; H4 -0.34 -1.92 1.43; C5 -1.93 -0.57 2.09; H6 -3.01 -0.32 1.75; H7 -1.66 0.42 2.51; H8 -2.03 -1.30 2.90; Mo(s) -1.08 -0.57 -1.39; Mo(s) -0.11 1.93 -0.70; Mo(s) 1.84 -0.06 -0.65; Mo(s) -1.04 -3.28 0.00; Mo(s) -3.09 -1.42 0.05"}, "doubts": ["Some of these results are doubtful; see the notes after them."], "notes_on_the_results": {"doubts": ["In DFT 1 of its 5 starts didn't stay whole, and the lowest of those became CH3CCH* + H*, so this minimum may be a high and short-lived one, whose energy is no guide to how strongly the face binds it."]}, "run_times": ["a search for a fragment's poses with the learned potential PET-MAD (74 atoms): 346 s on 16 vCPUs (Intel Xeon).", "relaxations with a learned potential, and not DFT (74 atoms): 22 s on one shared H100.", "rev-vdW-DF2 relaxation of a slab, 6 runs (66 to 74 atoms): 29 to 322 s each on 16 vCPUs (AMD EPYC, Intel Xeon).", "rev-vdW-DF2 single point on a slab, with a search for lower electronic states, 3 runs (66 to 74 atoms): 16 to 1,240 s each on 16 vCPUs (AMD EPYC, Intel Xeon).", "r²SCAN+rVV10 single point on a slab, with a search for lower electronic states, 2 runs (66 to 74 atoms): 117 to 392 s each on 16 vCPUs (AMD EPYC, Intel Xeon).", "optB88-vdW single point on a slab, with a search for lower electronic states, 2 runs (66 to 74 atoms): 36 to 81 s each on 16 vCPUs (AMD EPYC, Intel Xeon).", "RPBE single point on a slab, with a search for lower electronic states, 2 runs (66 to 74 atoms): 34 to 56 s each on 16 vCPUs (AMD EPYC).", "rev-vdW-DF2 force constants of an adsorbate by finite differences in the DFT code, 2 runs (74 atoms): 335 to 837 s each on 16 vCPUs (AMD EPYC, Intel Xeon)."]}